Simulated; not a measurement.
{"formula": "Fe3Al2Si3", "space_group": "P-1", "property": "Mössbauer parameters", "of": {"nucleus": "57Fe"}, "method": {"name": "r²SCAN", "program": "dft", "known_error": "In our tests its isomer shifts missed 37 measured ones by 0.07 mm/s on average, and its splittings were typically a quarter off, but far more in FeSi, FeP and FeSe and where d orbitals are nearly degenerate."}, "notes": ["The parameters are for atoms at rest. The splitting has the sign of eQVzz, for the excited nucleus's tabulated quadrupole moment Q of +160 mb (Stone, IAEA, INDC(NDS)-0833, 2021). A site's number counts its element's sites in the structure's order.", "The isomer shift is against α-iron, at room temperature, from the density at the nucleus by a straight line that is fitted to measured shifts.", "The remaining notes are on the crystal's structure and ground state.", "In an intermetallic compound, boride, carbide or silicide of a transition metal, the gap in r²SCAN can be too wide as well as too narrow."], "structure": {"cell": {"a": 4.561, "b": 6.27, "c": 7.392, "alpha": 101.85, "beta": 106.78, "gamma": 100.58}, "sites": [["Fe", "2i", 0.0393, 0.2914, 0.4143], ["Fe", "2i", 0.1345, 0.3181, 0.0569], ["Fe", "2i", 0.3645, 0.028, 0.2328], ["Al", "2i", 0.0503, 0.6443, 0.272], ["Al", "2i", 0.4135, 0.6749, 0.0512], ["Si", "2i", 0.1802, 0.9771, 0.8876], ["Si", "2i", 0.2752, 0.0411, 0.5322], ["Si", "2i", 0.4582, 0.587, 0.6521]], "relaxed_in": "r²SCAN", "starting_structure": "a measured one from the Crystallography Open Database"}, "values": {"sites": {"Fe1": {"isomer_shift_mm_per_s": 0.25, "quadrupole_splitting_mm_per_s": -0.29, "Vzz_1e21_V_per_m2": -1.59, "asymmetry": 0.72, "Vzz_axis": "at 90° to its shortest bond (to Si)"}, "Fe2": {"isomer_shift_mm_per_s": 0.11, "quadrupole_splitting_mm_per_s": -0.63, "Vzz_1e21_V_per_m2": -3.65, "asymmetry": 0.51, "Vzz_axis": "at 71° to its shortest bond (to Si)"}, "Fe3": {"isomer_shift_mm_per_s": 0.14, "quadrupole_splitting_mm_per_s": -0.42, "Vzz_1e21_V_per_m2": -2.5, "asymmetry": 0.33, "Vzz_axis": "at 65° to its shortest bond (to Si)"}}, "mean_isomer_shift_mm_per_s": 0.17}, "ground_state": {"method": "r²SCAN", "program": "dft", "energy_above_hull_meV_per_atom": 0, "magnetic_order": "none"}, "notes_on_the_results": {"notes": ["By Löwdin's projections, Fe1's d orbitals hold 7.17 electrons, and dxy + dx²−y² − (dxz + dyz)/2 − dz² is −0.05, with z along the axis of Vzz; Fe2's d orbitals hold 7.23 electrons, and dxy + dx²−y² − (dxz + dyz)/2 − dz² is −0.11, with z along the axis of Vzz; Fe3's d orbitals hold 7.19 electrons, and dxy + dx²−y² − (dxz + dyz)/2 − dz² is −0.08, with z along the axis of Vzz. These counts move charge from anions to cations, so they compare only between sites with like neighbours, and to about 0.03 electron. A positive imbalance makes Vzz more positive, but uneven p orbitals, which aren't counted, often outweigh it."]}, "run_times": {"this_property": ["r²SCAN single point with electric field gradients (16 atoms, 240 k-points): 8 s on 16 vCPUs (AMD EPYC).", "r²SCAN single point (16 atoms, 240 k-points): 11 s on 16 vCPUs (AMD EPYC).", "Together these used 5.1 vCPU-minutes."]}}